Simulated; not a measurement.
{"formula": "La2YScO6", "space_group": "P2_1/c", "property": "Seebeck coefficient against doping and temperature", "of": {"carriers": "electrons"}, "method": {"name": "Boltzmann equation at a constant relaxation time, on HSE06's bands with spin–orbit coupling, as our own script fitted them to its levels and r²SCAN's", "program": "The DFT code and BoltzTraP2 26.3.1", "known_error": "In our only tests with gaps over 1 eV in r²SCAN, on three oxides and TiCoSb, whose gaps reach 2.2 eV, it fell short of all 14 measured coefficients, typically by a third."}, "notes": ["BoltzTraP2 interpolated the bands from 142 k-points that symmetry leaves distinct, and misses further points near the edges by about 3 meV.", "Each mass is that of one parabolic band with as many electrons and the same conductivity or Seebeck coefficient.", "The values without an axis are for grains of all orientations side by side. In so low a symmetry the axes are the conductivity's principal ones, which are found anew at each doping and temperature.", "While one sign of carrier conducts, the coefficient depends on how the relaxation time changes with energy, and not on its length. The second set of values has scattering in proportion to the density of states, which in doped crystals missed measurements by more, nearly always falling short, and sometimes had the wrong sign.", "The highest power factor is sought among the dopings of 10¹⁷ to 10²¹ per cm³ that give the coefficient the carriers' own sign, and leave the Fermi level within 0.5 eV of the gap.", "Doping only moves the Fermi level in the static crystal's bands, which is crude at 10²¹ per cm³. Phonon drag and polarons are left out, and whether the crystal can be so doped or so heated isn't calculated.", "The remaining notes are on the crystal's structure and ground state.", "The gap in r²SCAN is typically 20 to 30% too narrow, by our tests."], "structure": {"cell": {"a": 5.776, "b": 5.957, "c": 10.094, "beta": 124.6}, "sites": [["La", "4e", 0.264, 0.0488, 0.7496], ["Y", "2a", 0, 0, 0], ["Sc", "2d", 0.5, 0, 0.5], ["O", "4e", 0.1428, 0.0466, 0.2583], ["O", "4e", 0.266, 0.6915, 0.06], ["O", "4e", 0.374, 0.2056, 0.0631]], "relaxed_in": "r²SCAN", "starting_structure": "a calculated one from the Alexandria database"}, "values": {"net_doping_per_cm3": [1e+18, 1e+19, 1e+20, 1e+21], "seebeck_coefficient_microvolt_per_K": {"300 K": [-610, -412, -219, -65], "600 K": [-693, -495, -298, -119], "900 K": [-744, -545, -348, -159]}, "seebeck_coefficient_with_scattering_by_density_of_states_microvolt_per_K": {"300 K": [-564, -366, -177, -22], "600 K": [-640, -442, -246, -61], "900 K": [-688, -490, -292, -100]}, "seebeck_coefficient_by_axis_microvolt_per_K": {"best conducting": {"300 K": [-610, -412, -220, -69], "600 K": [-693, -494, -298, -115], "900 K": [-736, -538, -340, -147]}, "second": {"300 K": [-601, -403, -211, -62], "600 K": [-689, -491, -296, -123], "900 K": [-747, -548, -352, -167]}, "third": {"300 K": [-640, -442, -242, -54], "600 K": [-705, -506, -308, -126], "900 K": [-764, -565, -368, -185]}}, "conductivity_over_relaxation_time_1e18_per_ohm_m_s": {"300 K": [0.015, 0.15, 1.5, 12], "600 K": [0.012, 0.12, 1.2, 9.8], "900 K": [0.009, 0.09, 0.89, 7.4]}, "conductivity_over_relaxation_time_by_axis_1e18_per_ohm_m_s": {"best conducting": {"300 K": [0.023, 0.23, 2.3, 19], "600 K": [0.019, 0.19, 1.9, 15], "900 K": [0.014, 0.14, 1.4, 11]}, "second": {"300 K": [0.017, 0.16, 1.6, 12], "600 K": [0.013, 0.13, 1.2, 9.9], "900 K": [0.0095, 0.094, 0.93, 7.8]}, "third": {"300 K": [0.005, 0.051, 0.54, 5.1], "600 K": [0.0048, 0.048, 0.48, 4.0], "900 K": [0.0038, 0.038, 0.38, 3.3]}}, "fermi_level_above_the_conduction_band_bottom_eV": {"300 K": [-0.12, -0.06, 0.0, 0.13], "600 K": [-0.3, -0.18, -0.06, 0.1], "900 K": [-0.51, -0.33, -0.15, 0.05]}, "conductivity_mass_in_electron_masses": {"300 K": [1.9, 1.9, 1.9, 2.3], "600 K": [2.3, 2.3, 2.4, 2.9], "900 K": [3.1, 3.1, 3.2, 3.8]}, "seebeck_mass_in_electron_masses": {"300 K": [2.5, 2.5, 2.4, 2.2], "600 K": [2.3, 2.3, 2.3, 2.2], "900 K": [2.3, 2.3, 2.3, 2.2]}, "highest_power_factor_over_relaxation_time_1e10_W_per_m_K2_s": {"300 K": 7.9, "600 K": 16, "900 K": 19}, "doping_at_that_power_factor_per_cm3": {"300 K": 2e+20, "600 K": 5e+20, "900 K": 7e+20}, "seebeck_coefficient_at_that_power_factor_microvolt_per_K": {"300 K": -154, "600 K": -171, "900 K": -183}, "gap_of_these_bands_eV": 6.09}, "ground_state": {"method": "r²SCAN", "program": "dft", "energy_above_hull_meV_per_atom": 21, "magnetic_order": "none"}, "notes_on_the_results": {"notes": ["The bands are r²SCAN's, corrected by a fit to HSE06's own levels at 62 k-points. Near the edges the fit misses a point that is left out of it by about 20 meV, on average.", "The bands have a gap of 6.09 eV, against a gap of 4.72 eV in r²SCAN with spin–orbit coupling. HSE06 places f bands only roughly, so these results would be unreliable if the narrow f bands of La lay near a band edge, which this calculation doesn't tell.", "Within 0.3 eV of their bottom, the conduction bands have minima at Γ (one valley), at Γ (one valley, 0.21 eV higher) and at the zone-boundary point k = (0.5, 0, −0.5) (one valley, 0.23 eV higher). Here k is in the reciprocal axes of the conventional cell. Near the conduction band's bottom the fit misses one of HSE06's own levels by 56 meV, so a valley there may be only the fit's, and the electrons' masses and coefficients may be well off. Valleys with a barrier of under 15 meV between them count as one."]}, "run_times": {"this_property": ["r²SCAN+SOC single point with band energies, 5 runs (20 atoms, 36 k-points): from 9 s (bands at 8 k-points) to 62 s (bands at 52 k-points) on 16 vCPUs, summing to 2.6 min.", "Gaussian-process model of a hybrid's correction to the bands, 5 runs: 1 to 3 s each on 4 vCPUs (AMD EPYC), summing to 12 s.", "HSE06+SOC single point with band energies, 5 runs (20 atoms, 18 k-points, light settings): from 57 s (bands at 9 k-points) to 4.9 min (bands at 12 k-points) on 32 vCPUs, summing to 13 min.", "BoltzTraP2, band interpolation and Boltzmann transport (20 atoms, 27 bands, 142 irreducible k-points): 6 s on 4 vCPUs (AMD EPYC).", "BoltzTraP2, band interpolation and search for valleys (20 atoms, 27 bands, 142 irreducible k-points): 2 s on 4 vCPUs (AMD EPYC).", "Together these used 7.7 vCPU-hours."]}}